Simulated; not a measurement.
{"formula": "Na2ScOsO6", "space_group": "C2/m", "property": "relaxed structure and formation energy", "method": {"name": "r²SCAN", "program": "dft", "known_error": "On oxides and halides in our tests, it missed measured formation enthalpies by 0.07 eV per atom and volumes by 1% on average. Its competing phases and elements may have used any of our builds. Put on one zero, their energies agreed within 0.13 meV per atom in nine of ten, but about one magnetic run in fifty ended in another state."}, "notes": ["A learned potential took the relaxation's first steps, and DFT finished it. No distortion of lower symmetry was looked for, except any that an order of spins or orbitals brings, so the crystal may be unstable against one.", "The values with spin–orbit coupling rest on a further run, with no atom moved and the spins started along c. All the others leave it out.", "The hull is built from a list of measured and predicted phases of these elements, in the same method. Most of those were relaxed by a learned potential and then loosely by DFT, which in a few left the potential's cell as it was.", "In our tests the cohesive energies of 22 transition metals missed by 0.4 eV per atom on average, and a compound carries its elements' errors in proportion.", "The states at the Fermi level are averaged over about 0.1 eV.", "A label such as O1 counts that element's sites, in the structure's order.", "The formation energy is relative to bcc Na, hcp Sc (ferromagnetic in r²SCAN, unlike the real metal; the moments lower that metal by about 40 meV per Sc atom), hcp Os and O₂ molecules.", "Without a U, r²SCAN can turn an insulating oxide or halide with moments into a metal.", "r²SCAN can give a metal moments that are too large, or that the real one lacks, and can choose the wrong order."], "caution": "Some of these results are doubtful; see the notes after them.", "values": {"formation_energy_eV_per_atom": -2.068, "energy_above_hull_meV_per_atom": 1, "cohesive_energy_eV_per_atom": 5.2, "band_gap_eV": 0.0, "states_at_fermi_level_per_eV_per_atom": 0.27, "unenhanced_sommerfeld_coefficient_mJ_per_K2_per_mol_of_atoms": 0.63, "density_g_per_cm3": 5.38, "volume_Å3_per_atom": 11.64, "magnetic_order": "antiferromagnetic", "kind_of_order_is_decided_in_this_method": true, "net_moment_μB_per_formula_unit": 0.0, "formation_energy_with_spin_orbit_eV_per_atom": -2.072, "band_gap_with_spin_orbit_eV": 0.0, "states_at_fermi_level_with_spin_orbit_per_eV_per_atom": 0.28, "dimensions_of_bonding": 3, "is_polar": false, "nearest_neighbours_Å": {"Os–O": 1.87, "Sc–O": 2.07, "Na–O": 2.37}, "neighbours": {"Na": "12 O (5 at 2.37 to 2.48 and 7 at 2.81 to 3.11 Å) [distorted NaO₁₂ cuboctahedron]", "Sc": "6 O (4 at 2.07 and 2 at 2.08 Å) [ScO₆ octahedron]", "Os": "6 O at 1.87 Å [OsO₆ octahedron]", "O1": "1 Os at 1.87 Å, 1 Sc at 2.08 Å (Os–O–Sc 154°) and 3 Na (1 at 2.37 and 2 at 2.81 Å)", "O2": "1 Os at 1.87 Å, 1 Sc at 2.07 Å (Os–O–Sc 161°) and 4 Na (2 at 2.47 to 2.48 and 2 at 2.99 to 3.04 Å)"}, "shortest_distances_of_other_pairs_Å": {"Na–Os": 3.28, "Na–Sc": 3.3, "Na–Na": 3.79, "Sc–Os": 3.85}, "lowest_mixture_of_other_formulas": [{"formula": "Na3OsO5", "space_group": "P3_121", "share_of_atoms": 0.45, "formation_energy_eV_per_atom": -1.554, "structure_is_from": "the Materials Project"}, {"formula": "NaOsO4", "space_group": "I4_1/a", "share_of_atoms": 0.3, "formation_energy_eV_per_atom": -1.349, "structure_is_by_analogy": true}, {"formula": "Sc2O3", "space_group": "Ia-3", "share_of_atoms": 0.25, "formation_energy_eV_per_atom": -3.857, "structure_is_from": "the Materials Project"}], "energy_above_that_mixture_meV_per_atom": 1}, "structure": {"cell": {"a": 9.406, "b": 5.525, "c": 5.476, "beta": 125.14}, "sites": [["Na", "4i", 0.2486, 0, 0.7359], ["Sc", "2a", 0, 0, 0], ["Os", "2d", 0, 0.5, 0.5], ["O", "4i", 0.2646, 0, 0.1834], ["O", "8j", 0.0429, 0.2614, 0.3073]], "relaxed_in": "r²SCAN", "before_relaxation": {"source": "a calculated one from the Open Quantum Materials Database", "space_group": "I4/m", "cell": {"a": 5.452, "c": 7.901}, "sites": [["Na", "4d", 0, 0.5, 0.25], ["Sc", "2a", 0, 0, 0], ["Os", "2b", 0, 0, 0.5], ["O", "4e", 0, 0, 0.2611], ["O", "8h", 0.2058, 0.318, 0]]}}, "notes_on_the_results": {"notes": ["The crystal's relaxation began in space group I4/m with 10 atoms in the primitive cell, and didn't keep that symmetry.", "Through its 12 O, Na shares faces with 6 Na, 4 Sc and 4 Os, and corners with 12 Na. Through its 6 O, Sc shares faces with 8 Na, and corners with 6 Os. Through its 6 O, Os shares faces with 8 Na, and corners with 6 Sc.", "Another structure of this formula, one from Alexandria in space group P2_1/c, lies 4 meV per atom below the crystal, which counts as a tie, and has nearly the same volume.", "Its electrons could fill whole bands, but these overlap the next by at least 0.71 eV.", "Spin–orbit coupling takes its largest spin moment from 0.23 to 0.16 μB."]}, "run_times": {"relaxation_and_ground_state": ["The learned potential PET-MAD, first guess at the structure, which DFT may not use (10 atoms): 12 s on 4 vCPUs (AMD EPYC).", "r²SCAN single point, 7 runs (10 atoms): from 3 s (200 k-points, light settings) to 20 s (9×9×9 k-mesh) on 4 vCPUs, summing to 72 s.", "r²SCAN single point, 6 runs: from 9 s (20 atoms, 100 k-points, spin-polarised, light settings) to 1.9 min (20 atoms, 500 k-points, spin-polarised) on 16 vCPUs (Intel Xeon), summing to 3.5 min.", "r²SCAN relaxation, 7 runs: from 10 s (10 atoms, 9×9×9 k-mesh, 5 steps) to 4.2 min (20 atoms, 500 k-points, spin-polarised, 9 steps) on 16 vCPUs (Intel Xeon), summing to 7.5 min.", "r²SCAN single point with band energies (20 atoms, 500 k-points, bands at 436 k-points, spin-polarised): 1.9 min on 16 vCPUs (Intel Xeon).", "r²SCAN single point with density of states (20 atoms, 96 k-points, 768-point k-mesh for the density of states, spin-polarised): 80 s on 16 vCPUs (Intel Xeon).", "r²SCAN+SOC single point with density of states (20 atoms, 96 k-points, 768-point k-mesh for the density of states): 4.5 min on 16 vCPUs (Intel Xeon).", "Together these used 5.1 vCPU-hours."]}}